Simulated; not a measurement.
{"formula": "Eu3In2P4", "space_group": "Pnnm", "property": "relaxed structure and ground state", "method": {"name": "B3LYP", "program": "our DFT code", "in_general": "The crystal is relaxed with density functional theory in our DFT code, a plane-wave PAW code, using B3LYP, a hybrid functional that was fitted to molecules, with a fifth of exact exchange, with spin. DFT starts from a learned potential's guess (PET-MAD or PET-OMat) where that lies near the starting structure, and from the starting structure too where the guess goes far. A few collinear magnetic orders are tried wherever a moment survives, and the relaxation keeps the starting symmetry unless such an order lowers it. All this is at 0 K, for perfectly ordered crystals, without zero-point energy, spin–orbit coupling, a Hubbard U or long-range dispersion forces. Here r²SCAN relaxes each crystal first and searches its magnetic orders. B3LYP then relaxes it again on a coarser k-mesh, and its energy is corrected to the usual mesh by the change that r²SCAN shows between the two. In HSE06, where we tested it, that leaves an error of about 2 meV per atom in an insulator, and up to 20 in a metal. Where both functionals give a crystal no moments and a gap of over 0.15 eV, and r²SCAN shows that the coarser mesh displaces its structure, that is corrected in the same way.", "caveats": ["With divalent europium a hybrid's gap can depend on the code. In HSE06, on the same structures of 18 such crystals, VASP's gap was 6 to about 75% narrower than that of our DFT code, with a median of 13%. The difference was mostly about 0.2 eV, so it matters most in narrow gaps. Our DFT code is probably nearer to HSE06's own result, since its all-electron and PAW gaps agreed within 3% in three such crystals, though no independent code has confirmed that."]}, "notes": ["Eu's 4f electrons are in the valence. Functionals often place such levels poorly, and we haven't tested B3LYP on them."], "caution": "Some of these results are doubtful; see the notes after them.", "values": {"volume_Å3_per_atom": 27.57, "density_g_per_cm3": 5.42, "formation_energy_eV_per_atom": -1.003, "band_gap_eV": 0.85, "least_direct_gap_eV": 0.85, "magnetic_order": "ferromagnetic", "net_spin_moment_μB_per_formula_unit": 21.0, "largest_atomic_spin_moment_μB": 6.9}, "structure": {"cell": {"a": 7.056, "b": 16.26, "c": 4.326}, "sites": [["Eu", "2a", 0, 0, 0], ["Eu", "4g", 0.3054, 0.199, 0], ["In", "4g", 0.1307, 0.4149, 0], ["P", "4g", 0.2526, 0.8334, 0], ["P", "4g", 0.2396, 0.5689, 0]], "relaxed_in": "B3LYP", "starting_structure": "a measured one from the Crystallography Open Database", "before_relaxation": {"space_group": "Pnnm", "cell": {"a": 6.699, "b": 16.097, "c": 4.271}, "sites": [["Eu", "2a", 0, 0, 0], ["Eu", "4g", 0.2901, 0.1985, 0], ["In", "4g", 0.1376, 0.4138, 0], ["P", "4g", 0.2395, 0.8324, 0], ["P", "4g", 0.2425, 0.5687, 0]]}}, "measured": ["Measured at 90 K: a = 6.699 Å, b = 16.097 Å and c = 4.271 Å (Jiang et al., Inorganic Chemistry, 2005; COD 4309280). The relaxed volume is 7.8% larger. In the measured cell, the relaxed fractional coordinates put every atom within 0.11 Å of its measured place."], "notes_on_the_results": {"notes": ["Relaxed Eu₃In₂P₄: space group Pnnm, 18 atoms in the primitive cell, 27.57 Å³ per atom, 5.42 g/cm³", "Neighbours: Eu1 has 6 P (4 at 3.05 and 2 at 3.24 Å) [EuP₆ octahedron]. Eu2 has 5 P (2 at 3.04, 2 at 3.10 and 1 at 3.16 Å) [EuP₅ square pyramid]. In has 4 P (1 at 2.62, 1 at 2.63 and 2 at 2.67 Å) [InP₄ tetrahedron, angles 101 to 113°]. P1 has 2 In at 2.67 Å (108° apart) and 4 Eu (2 at 3.10, 1 at 3.16 and 1 at 3.24 Å). P2 has 2 In at 2.62 and 2.63 Å (79° apart) and 4 Eu (2 at 3.04 and 2 at 3.05 Å). The shortest In–In distance is 3.33 Å, Eu–In 3.66 Å and Eu–Eu 3.89 Å.", "Formation energy: −1.003 eV per atom, from distorted bcc Eu (space group Cmme, antiferromagnetic in the lowest state that our search found in B3LYP), tetragonal In (space group I4/mmm) and black P (space group Cmce; measured enthalpies usually start from red P or else from white P, which lies higher).", "Magnetism: ferromagnetic, with a net moment of 21.00 μB per formula unit (μ₀M = 0.986 T). The moments within atomic spheres, whose radii are about 0.4 of each atom's shortest bond and so grow with it, are Eu1 6.88, Eu2 6.90, P2 −0.03 μB. r²SCAN searched the magnetic orders from nine collinear starts, and its best with opposed spins was then relaxed in B3LYP too. In B3LYP that lies 1.2 meV per Eu above parallel spins. In r²SCAN itself, the best order with opposed spins lies 8.9 meV per Eu above parallel spins.", "B3LYP began from r²SCAN's result, and ran on a coarser k-mesh. r²SCAN makes this crystal a metal, unlike B3LYP, so it can't correct the energy for that mesh, which may leave it off by a few meV per atom.", "r²SCAN had relaxed the crystal to 25.28 Å³ per atom.", "The first relaxation, in r²SCAN, ended with no gap, so B3LYP was also started from the starting structure. That start ended within 4 meV per atom of the first, which is too near to rank them on these k-meshes. The first one's result is given.", "Band gap (B3LYP): 0.85 eV, direct, at Γ. Both edges belong to the majority spin. On this structure r²SCAN has no gap."]}, "run_times": {"this_calculation": ["Our DFT code, r²SCAN single point, 6 runs (18 atoms, 24 k-points, spin-polarised): 20 to 68 s each on 4 vCPUs, summing to 3.7 min.", "Our DFT code, r²SCAN single point, 30 runs (spin-polarised): from 10 s (18 atoms, 80 k-points, light settings) to 3.0 min (18 atoms, 180 k-points) on 16 vCPUs, summing to 19 min.", "Our DFT code, r²SCAN relaxation (18 atoms, 84 k-points, spin-polarised, 5 steps): 49 s on 16 vCPUs (AMD EPYC).", "Our DFT code, B3LYP single point, 2 runs (18 atoms, 24 k-points, spin-polarised): 1.9 to 2.0 min each on 16 vCPUs.", "Our DFT code, B3LYP single point, 3 runs (18 atoms, spin-polarised): from 39 s (30 k-points) to 95 s (24 k-points) on 32 vCPUs (AMD EPYC), summing to 3.2 min.", "Our DFT code, PBEsol+U single point, 10 runs (18 atoms, spin-polarised): from 9 s (8 k-points) to 13 s (6 k-points) on 4 vCPUs, summing to 1.7 min.", "Our DFT code, PBEsol+U search for the lowest filling of the orbitals, 5 runs (18 atoms, spin-polarised, light settings): from 37 s (8 k-points) to 52 s (6 k-points) on 4 vCPUs, summing to 3.6 min.", "Our DFT code, B3LYP single point, 2 runs (18 atoms, 24 k-points, spin-polarised): 15 min each on 16 vCPUs (Intel Xeon).", "Our DFT code, B3LYP single point, 3 runs (18 atoms, spin-polarised): from 4.3 min to 5.9 min (both of those: 24 k-points) on 32 vCPUs (AMD EPYC), summing to 14 min.", "Our DFT code, B3LYP relaxation, 2 runs (18 atoms, 24 k-points, spin-polarised): 9.9 min (8 steps) and 15 min (7 steps) on 16 vCPUs (Intel Xeon).", "Our DFT code, B3LYP relaxation, 4 runs (18 atoms, 24 k-points, spin-polarised): from 97 s (2 steps) to 5.4 min (8 steps) on 32 vCPUs (AMD EPYC), summing to 14 min.", "Our DFT code, r²SCAN single point with band energies, 3 runs (18 atoms, 216 k-points, spin-polarised): from 36 s (bands at 15 k-points) to 3.6 min (bands at 36 k-points) on 16 vCPUs (Intel Xeon), summing to 6.0 min.", "Our DFT code, B3LYP single point with band energies, 2 runs (18 atoms, 30 k-points, spin-polarised): 1.8 min (bands at 4 k-points) and 2.7 min (bands at 10 k-points) on 32 vCPUs (Intel Xeon).", "Our DFT code, B3LYP single point with band energies (18 atoms, 30 k-points, bands at 10 k-points, spin-polarised): 10 min on 32 vCPUs (Intel Xeon).", "Together these used 48 vCPU-hours."]}}